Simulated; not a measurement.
{"formula": "La3RhSn3Ge2", "space_group": "P-62m", "property": "optical response and colour of a metal", "method": {"name": "r²SCAN", "program": "dft", "known_error": "In our tests on 21 metals, its reflectance near 633 nm missed the measured one by 4 percentage points in the median, but by 19 to 28 in copper, TiN and AuAl₂, and in an earlier test by 38 in VN."}, "notes": ["The spectrum is that of independent particles, without local fields or spin–orbit coupling. The free electrons' damping isn't calculated, but taken as 0.1 eV. The transitions between bands are smeared by 0.1 eV, and their lifetimes, which would smooth peaks and dips, are left out.", "A reflectance is a flat surface's at normal incidence, and the colour is that of its mirror reflection in daylight. They and ε are means over polarisations. The film is free-standing and has that mean ε, and the sunlight is AM1.5G. The sphere is far smaller than the wavelength, and a value for a range is a mean over photon energy. The dip is the lowest clear local minimum from 390 to 750 nm, and its place is only rough.", "r²SCAN misplaces the f levels of La, so the transitions from or to them are unreliable.", "The lowest plasmon is taken as the first energy at which ε₁ rises through zero with an ε₂ under 2, or under 5 if that zero is sharp. The strongest peak of energy loss can lie far higher. Over 8 eV ε₁ often grazes zero, so the plasmon can be many eV wide, and another zero could have counted. Its energy hasn't been tested against measurement."], "structure": {"cell": {"a": 7.695, "c": 4.416}, "sites": [["La", "3f", 0.4037, 0, 0], ["Rh", "1a", 0, 0, 0], ["Sn", "3g", 0.7656, 0, 0.5], ["Ge", "2d", "1/3", "2/3", 0.5]], "relaxed_in": "r²SCAN", "starting_structure": "a calculated one from the Alexandria database"}, "values": {"unscreened_plasma_energy_of_free_electrons_eV": 3.04, "least_unscreened_plasma_energy_over_polarisations_eV": 2.43, "polarisation_of_plasmon_and_onset": "across c", "lowest_plasmon_eV": 13.48, "interband_onset_eV": null, "reflectance_percent": {"450 nm": 52, "550 nm": 53, "633 nm": 49, "650 nm": 49}, "permittivity_at_633_nm": {"ε1": 4.2, "ε2": 18}, "dip_in_reflectance": {"wavelength_nm": 620, "reflectance_percent": 49}, "interband_ε2": {"0.5 eV": 56, "0.75 eV": 40, "1 eV": 27, "1.25 eV": 25, "1.5 eV": 29, "2 eV": 18, "3 eV": 17, "5 eV": 7.9}, "colour_CIELAB": {"L*": 77, "a*": 0, "b*": -1, "C*": 1}, "sunlight_absorbed_by_an_opaque_piece_percent": 45, "daylight_through_a_10_nm_film_percent": 23, "width_of_hyperbolic_range_eV": 0.0, "absorption_of_a_small_sphere_in_water_um2_per_um3": {"400 to 700 nm": 13, "700 to 1350 nm": 5.4}, "mean_interband_ε2_from_800_to_2500_nm": 34}, "ground_state": {"method": "r²SCAN", "program": "dft", "energy_above_hull_meV_per_atom": 77, "magnetic_order": "none"}, "notes_on_the_results": {"notes": ["The free electrons' plasma energy is 3.04 eV (3.3 across c and 2.4 along c). The plasmon is given for light polarised across c, where the crystal conducts best. That polarisation's ε₁ first rises through zero at 0.97 eV, but with an ε₂ of 33 that is too damped to count as a plasmon. The lowest zero that is sharp, or has little loss, is the plasmon at 13.48 eV.", "For light polarised across c, the ε₂ of the transitions between bands is already over 1 at 0.3 eV, the lowest energy that is looked at, so no onset is given. A clear window, in which it stays under 1 just above the plasmon, is looked for only where the plasmon lies under 5 eV.", "At 633 nm, depending on the polarisation, it reflects 51% across c and 44% along c, a contrast of 7 points.", "The absorption of a small sphere of it in water has no strong, clear peak between 0.5 and 5 eV, but rises to 66 μm² per μm³ by 5 eV. The sphere's plasmon needs ε₁ near −3.5 and a small ε₂.", "From 2.68 eV to 3.75 eV, ε₁ is negative for one polarisation and positive for another, and that is the widest of several such stretches. But to count as hyperbolic it has to be larger in size than ε₂ in both, and no such range is 0.05 eV wide. Within that stretch it comes nearest at 2.97 eV, where ε is −5.0 + 18i across c and 5.0 + 17i along c."]}, "run_times": {"this_property": ["r²SCAN single point with independent-particle optics (9 atoms, 360 k-points, 165 bands, k·p interpolation between the k-points): 2.3 min on 4 vCPUs (AMD EPYC)."]}}